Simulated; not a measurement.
{"formula": "C9H15NO", "space_group": "P2_1", "property": "effective masses", "method": {"name": "r²SCAN+rVV10 without spin–orbit coupling or phonons, as the bare bands' conductivity masses, averaged over each edge's carriers at 300 K", "program": "The DFT code and BoltzTraP2 26.3.1"}, "notes": ["A carrier's mass is the harmonic mean over directions.", "The distance to the next band is the least at one k-point, among the states within 0.1 eV of the edge.", "Values are capped at 50 mₑ. A heavier mass is only rough, and the interpolation's noise can make it far too light.", "Coordinates of k are in the reciprocal axes of the conventional cell.", "The remaining notes are on the crystal's structure and ground state.", "In a crystal of molecules, the gap in r²SCAN+rVV10 was typically 35 to 45% narrower than by G₀W₀ in our tests."], "values": {"electron_mass_mₑ": 3.2, "electron_masses_by_direction_mₑ": {"along b": 1.6, "along a": 3.6, "normal to the ab plane": 25}, "electron_density_of_states_mass_mₑ": 3.3, "effective_density_of_conduction_states_at_300_K_per_cm3": 1.5e+20, "conduction_bottom_at": "zone-boundary point k = (0.5, 0, −0.5)", "distance_to_the_next_conduction_band_eV": 0.41, "hole_mass_mₑ": 10, "hole_masses_by_direction_mₑ": {"along b": 3.9, "at 10° from the normal to the bc plane": 34, "at 10° from c": "over 50"}, "hole_density_of_states_mass_mₑ": 11, "effective_density_of_valence_states_at_300_K_per_cm3": 9.2e+20, "valence_top_at": "zone-boundary point k = (0, 0, 0.5)", "distance_to_the_next_valence_band_eV": 0.02}, "structure": {"cell": {"a": 5.12, "b": 8.321, "c": 9.706, "beta": 97.14}, "sites": [["C", "2a", 0.0236, -0.0011, 0.258], ["C", "2a", 0.0396, 0.6634, 0.807], ["C", "2a", 0.0408, 0.3852, 0.8651], ["C", "2a", 0.0659, 0.7882, 0.6961], ["C", "2a", 0.0977, 0.2129, 0.8281], ["C", "2a", 0.2013, 0.2957, 0.3947], ["C", "2a", 0.2899, 0, 0.3451], ["C", "2a", 0.2763, 0.4719, 0.9455], ["C", "2a", 0.2879, 0.1313, 0.4561], ["H", "2a", 0.0789, 0.6561, 0.2256], ["H", "2a", 0.1193, 0.8894, 0.0689], ["H", "2a", 0.1235, 0.2012, 0.1362], ["H", "2a", 0.1207, 0.9052, 0.7419], ["H", "2a", 0.1265, 0.4769, 0.6722], ["H", "2a", 0.1646, 0.1407, 0.9195], ["H", "2a", 0.1519, 0.0948, 0.5293], ["H", "2a", 0.2207, 0.752, 0.6339], ["H", "2a", 0.1937, 0.3826, 0.4787], ["H", "2a", 0.2525, 0.2083, 0.7599], ["H", "2a", 0.3345, 0.8832, 0.3945], ["H", "2a", 0.3481, 0.3406, 0.331], ["H", "2a", 0.399, 0.7129, 0.9471], ["H", "2a", 0.4429, 0.0251, 0.2787], ["H", "2a", 0.4823, 0.1407, 0.5171], ["O", "2a", 0.4446, 0.4106, 0.0319], ["N", "2a", 0.2702, 0.6266, 0.9054]], "relaxed_in": "r²SCAN+rVV10", "starting_structure": "a measured one from the Crystallography Open Database"}, "ground_state": {"method": "r²SCAN+rVV10", "program": "dft", "energy_above_hull_meV_per_atom": 75, "magnetic_order": "none"}, "notes_on_the_results": {"notes": ["Holes, whose edge lies at the zone-boundary point k = (0, 0, 0.5): 3.93 mₑ along b, 33.9 at 10° from the normal to the bc plane and 160 at 10° from c, with a harmonic mean of 10.3. Their density-of-states mass, with all bands and valleys, is 11.0 mₑ. At the edge's own wavevector, the next band lies 0.12 eV lower. Among the states within 0.1 eV of the edge, that vertical distance falls to about 0.02 eV.", "The remaining notes are on the crystal's structure and ground state.", "Its volume ends 8% smaller than in the measured structure from which it began. The calculation leaves out thermal and zero-point expansion."], "on_the_method": {"known_error": "We have no test on crystals of molecules or on bands as narrow as its electrons' and holes', whose masses depend strongly on the functional, and whose real carriers often hop as small polarons."}}, "run_times": {"this_property": ["r²SCAN+rVV10 single point with band energies, 6 runs (52 atoms, 24 k-points): from 6 s (bands at 1 k-point) to 82 s (bands at 320 k-points) on 16 vCPUs, summing to 3.7 min.", "BoltzTraP2, band interpolation and Boltzmann transport (52 atoms, 6 bands, 542 irreducible k-points): 4 s on 4 vCPUs (Intel Xeon).", "Together these used 60 vCPU-minutes."]}}